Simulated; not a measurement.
{"formula": "K4La3CeTe8", "space_group": "R-3m", "property": "Bader charges", "method": {"name": "r²SCAN+rVV10, with Bader's analysis of the density", "program": "our DFT code", "known_error": "In our tests on over 100 crystals, our DFT code's and VASP's mean charges of an element differed by 0.01 e in the median, and by about 0.3 e at most, in perchlorates, where our DFT code's match a calculation with all the electrons."}, "notes": ["A Bader charge is not an oxidation state: in a salt it's usually smaller, and in an alloy it also counts how the atoms share the space.", "Our own script averages the atoms' charges, and gives any maximum of the density on a bond between two like atoms of a non-metal or metalloid to those atoms.", "The values leave out spin–orbit coupling.", "The remaining notes are on the crystal's structure and ground state.", "r²SCAN leaves the 4f electron of trivalent Ce at the Fermi level, which can make an insulator a metal. A partly filled 4f shell has several states in r²SCAN, and a calculation can end in one that is up to 0.1 eV per atom above the lowest.", "r²SCAN+rVV10 can choose the wrong magnetic order, or give one to a crystal that really has none."], "caution": "The crystal's structure or ground state is in some doubt; see the notes after the results.", "values": {"mean_charges_e": {"K": 0.8, "La": 1.76, "Ce": 1.72, "Te": -1.28}, "mean_basin_volumes_Å3": {"K": 22.6, "La": 23.8, "Ce": 23.2, "Te": 53.3}}, "structure": {"cell": {"a": 9.352, "c": 24.218}, "sites": [["K", "3a", 0, 0, 0], ["K", "9e", 0.5, 0, 0], ["La", "9d", 0.5, 0, 0.5], ["Ce", "3b", 0, 0, 0.5], ["Te", "6c", 0, 0, 0.2403], ["Te", "18h", 0.1656, 0.8344, 0.5733]], "relaxed_in": "r²SCAN+rVV10", "starting_structure": "a calculated one from the Alexandria database"}, "ground_state": {"method": "r²SCAN+rVV10", "program": "our DFT code", "energy_above_hull_meV_per_atom": 0, "magnetic_order": "ferromagnetic", "kind_of_order_is_decided_in_this_method": false}, "notes_on_the_results": {"notes": ["The remaining notes are on the crystal's structure and ground state.", "The magnetic order is undecided, since the lowest states are too close to rank with confidence. The spins lie 9.4 Å or more apart and hardly couple, so they would be paramagnetic at all but the lowest temperatures.", "Beside the open 4f shell of trivalent Ce, the gap in r²SCAN+rVV10 usually opens at the 4f levels, and one of this size was typically a third of HSE06's in our tests."]}, "run_times": {"this_property": ["Our DFT code, r²SCAN+rVV10 single point with Bader charges (16 atoms, 4×4×4 k-mesh, spin-polarised): 57 s on 16 vCPUs (Intel Xeon)."]}}